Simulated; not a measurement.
{"formula": "Sr2MgAsP", "space_group": "Cmc2_1", "property": "spin–orbit splittings at the band edges", "method": {"name": "r²SCAN with spin–orbit coupling", "program": "dft", "known_error": "In our tests on 11 semiconductors with no atom heavier than tellurium, r²SCAN's split-off energies were typically 5% under the measured ones (in Carrier and Wei, arXiv:cond-mat/0403409), while its gaps are usually too narrow, and its spin splittings have had only one test against measurement (Sakano et al., arXiv:1205.3005)."}, "notes": ["The bands, and so the gap, were made self-consistent with spin–orbit coupling, with no atom moved.", "Coordinates of k are in the reciprocal axes of the conventional cell.", "The remaining notes are on the crystal's structure and ground state.", "The gap in r²SCAN+rVV10 is typically 20 to 30% too narrow, by our tests."], "values": {"r²SCAN_gap_without_the_coupling_eV": 1.52, "r²SCAN_gap_with_the_coupling_eV": 1.5, "valence_top_at": "near k = (0.01, 0.01, 0)", "conduction_bottom_at": "zone-boundary point k = (0, 1, 0)", "valence_split_off_energy_eV": 0.14, "valence_spin_splitting_meV": 17, "valence_spin_splitting_coefficient_α_eV_Å": 0.41, "conduction_spin_splitting_meV": 0, "conduction_spin_splitting_coefficient_α_eV_Å": "under 0.05"}, "structure": {"cell": {"a": 4.363, "b": 16.485, "c": 7.674}, "sites": [["Sr", "4a", 0, 0.0396, 0], ["Sr", "4a", 0, 0.2067, 0.3433], ["Mg", "4a", 0, 0.4039, 0.1506], ["As", "4a", 0, 0.4388, 0.7984], ["P", "4a", 0, 0.1701, 0.7307]], "relaxed_in": "r²SCAN+rVV10", "starting_structure": "a calculated one from the Open Quantum Materials Database"}, "ground_state": {"method": "r²SCAN+rVV10", "program": "dft", "energy_above_hull_meV_per_atom": 0, "magnetic_order": "none"}, "notes_on_the_results": {"notes": ["Without the coupling, the valence edge at Γ has three levels within 222 meV. With it, the second pair of levels there lies 186 meV lower than the first, and the third 297 meV lower. That fits one threefold level which the crystal field has split, with a split-off energy of 143 meV, though the levels' orbitals weren't examined.", "Without the coupling, the conduction edge isn't a threefold level that lies clear of the other bands, so it gets no split-off energy.", "Spins at the valence edge: the band's two branches lie 17 meV apart. The edge lies 0.021 Å⁻¹ from Γ, where time reversal makes them meet, and 1.7 meV higher than the band there. Near Γ they part by 2αk, with a linear coefficient α of 0.41 eV Å along [1 0 0] and next to nothing across it. The spins keep mostly to one axis, along [0 1 0]. Their component along it makes up 100% of their squared length, with each direction of k weighted by its splitting squared. Rashba's pattern makes up 44% of the spins' squared length, with the same weights.", "Spins at the conduction edge: the band's two branches lie within 1 meV of each other. Near the zone-boundary point k = (0, 1, 0) they have no splitting that is linear in k, or one with a coefficient under 0.05 eV Å. The fit gives about 0.019, which is too small to be resolved here."]}, "run_times": {"this_property": ["r²SCAN single point, 2 runs (10 atoms): 8 s (40 k-points) and 26 s (160 k-points) on 4 vCPUs (AMD EPYC).", "r²SCAN single point with band energies, 2 runs (10 atoms, 40 k-points): 13 s (bands at 8 k-points) and 22 s (bands at 45 k-points) on 4 vCPUs (AMD EPYC).", "r²SCAN+SOC single point with band energies (10 atoms, 40 k-points, with a search for the band edges over many further k-points): 39 s on 16 vCPUs (AMD EPYC).", "Together these used 15 vCPU-minutes."]}}